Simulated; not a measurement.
{"formula": "BeO", "space_group": "P6_3mc", "property": "Pockels effect", "method": {"name": "r²SCAN perturbation theory for χ⁽²⁾, the Raman tensors, the Born charges and the vibrations at Γ, in a clamped cell at 0 K and at low optical frequency", "program": "The DFT code, with our own scripts for combining those by Veithen, Gonze and Ghosez's formula", "known_error": "In our tests on ten bulk crystals with gaps over 1.5 eV in r²SCAN, a main entry was typically 16% from the measured one and 0.6 to 1.3 times it, but three or four times off against films of AlN and GaN, and other entries were rougher."}, "notes": ["r is in Voigt's notation, with x along a and z along c. Symmetry gives the entries that aren't listed, and all change sign in the inverted crystal.", "Each largest value is over all polarisations of the light and directions of the field. The field's sense, which isn't given, is the one that makes r positive, and its parts' signs follow that.", "A field E changes the refractive index n by −n³rE/2.", "The remaining notes are on the crystal's structure and ground state.", "The gap in r²SCAN is typically 20 to 30% too narrow, by our tests."], "structure": {"cell": {"a": 2.69, "c": 4.37}, "sites": [["Be", "2b", "1/3", "2/3", 0], ["O", "2b", "1/3", "2/3", 0.3777]], "relaxed_in": "r²SCAN", "starting_structure": "a measured one from the Crystallography Open Database"}, "values": {"largest_r_pm_per_V": 1.35, "largest_n3r_pm_per_V": 6.98, "largest_n3r_over_the_permittivity_along_the_field_pm_per_V": 0.93, "of_the_largest_r": {"light_polarised": "along c", "field": "along c", "electrons_part_pm_per_V": 0.11, "ions_part_pm_per_V": 1.24, "clamped_permittivity_along_the_field": 7.47, "vibrations_that_give_most": [{"frequency_cm-1": 695, "part_pm_per_V": 1.24, "kinetic_energy": "64% on Be and 36% on O"}]}, "r_pm_per_V": {"r33": 1.35, "r13": -0.57, "r51": -0.37}, "electrons_parts_pm_per_V": {"r33": 0.11, "r13": 0.06, "r51": 0.06}, "ions_parts_pm_per_V": {"r33": 1.24, "r13": -0.62, "r51": -0.43}, "refractive_indices_for_light_polarised": {"across c": 1.711, "along c": 1.727}}, "measured": ["Measured: refractive index 1.7167 (single crystal, at 630 nm, in the basal plane, 295.55 K).", "Measured: refractive index 1.733 (single crystal, at 589 nm, along c, 298 K).", "Measured: refractive index 1.719 (hexagonal, at 589 nm, in the basal plane, 298 K).", "Measured: refractive index 1.733 (bromellite (β, hexagonal), at 589 nm, along c).", "Measured: refractive index 1.7342 (single crystal, at 590 nm, along c, 295.55 K)."], "ground_state": {"method": "r²SCAN", "program": "dft", "energy_above_hull_meV_per_atom": 0, "magnetic_order": "none"}, "notes_on_the_results": {"notes": ["The electrons' response keeps r²SCAN's own gap, which is about 8.6 eV on its k-mesh, though a mesh can miss the band edges. The cell is clamped, as above its acoustic resonances, so the part that a piezoelectric strain adds is left out.", "The product n³r is largest for about the same light and field as r.", "The ratio of n³r to the clamped permittivity along the field is largest for about the same light and field as r."]}, "run_times": {"this_property": ["r²SCAN DFPT Raman tensors and χ⁽²⁾ with their ground state (4 atoms, 144 k-points, 600-point k-mesh for the field's response in a reduced basis): 42 s on 16 vCPUs (Intel Xeon).", "r²SCAN DFPT Γ-point phonons, permittivity and Born charges with their ground state (4 atoms, 486 k-points): 10 s on 4 vCPUs (Intel Xeon).", "Together these used 12 vCPU-minutes."]}}